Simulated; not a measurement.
{"step": "Al(CH3CH(CH2)CH3)2Cl* → Al(CH3CH(CH2)CH3)2* + Cl*", "abbreviations": {"CH3CH(CH2)CH3": "isobutyl, C4H9"}, "face": "RuAl(100)", "about": "Part of a network of reactions for the thermal atomic layer deposition of RuAl on itself. The slab was cut from the crystal at rev-vdW-DF2's lattice (a = 2.993 Å), and is 8.8 Å thick, with its lowest 57% of atoms held and Al outermost. In rev-vdW-DF2 it had the lowest surface energy of 8 endings of 5 low-index faces that aren't polar, each in its smallest cell, at chemical potentials midway between those of the film's equilibria with its two neighbouring solids. In rev-vdW-DF2's tests of this slab with Cl, CO and an adatom, a finer k-mesh than the energies' moved an energy of adsorption by up to 0.02 eV (0.9%), a wider cell (where the site was the same) by 0.02 eV (0.9%), and more held layers by 0.02 eV (1.2%), where the percentages are of those energies' mean size.", "method": "Plane-wave PAW DFT in our DFT code. rev-vdW-DF2 made the structures and vibrations, from starts that learned potentials proposed, and r²SCAN+rVV10, optB88-vdW and RPBE are single points on those structures. optB88-vdW is close kin to rev-vdW-DF2, so their agreement shows little, and RPBE has no dispersion, so it binds large fragments too weakly. A star marks what is adsorbed. Each fragment is alone in its cell on a clean face, where a film that grows is crowded and rough. Energies are electronic, with no zero-point energy unless they say so. The slab is Al72Ru54, with its lowest 72 atoms held, in a cell of 1.61 nm² by 27.5 Å, with a dipole correction. Its k-mesh is 2×2 shifted for structures and 3×3 for energies, which are extrapolated from a Gaussian smearing of 0.2 eV. Each energy had a search for lower electronic states. rev-vdW-DF2's also tested for a magnet, and the other methods have spin only where it found one. Wavenumbers are with the slab held still, so by the reduced mass the stretch of a bond to one of its atoms is too low, by up to about half where that atom is much the lighter. Reactants and products are each at their lowest found, and apart, from runs that aren't among those timed here. Free molecules and solids were relaxed in rev-vdW-DF2 too, in cells and meshes of their own, and each method has one cutoff for them and the slab. Atoms count as bonded within 1.22 times the sum of their covalent radii plus 0.1 Å, and hollows of different stacking aren't told apart.", "search": "The learned potential PET-MAD began 18 scans and 40 guesses with the bonds half made, and refined the lowest, which it also tried at 24 other places. Another learned potential climbed from 32 copies of the lowest tops. DFT tried 4 of the lowest paths, and a lower one may exist. Moves between sites and conformers are taken to be faster than the step. One calculator jumped between all these structures, which is the likely cause of any warning on its trajectory's energy.", "known_errors": ["Against 15 barriers of small molecules on Ru, Rh, Ir and NiAl, derived from measurements (three are those of functionals that match molecular beams, one of them RPBE), the mean absolute error was 0.41 eV (46% of the mean size) in rev-vdW-DF2, 0.50 (55%) in r²SCAN+rVV10, 0.35 (39%) in optB88-vdW and 0.16 (18%) in RPBE. On average rev-vdW-DF2 put the 7 from the gas 0.56 eV (77%) too low, the 5 splittings on the surface 0.29 eV (31%) too low and the 3 recombinations 0.28 eV (22%) too high. In rev-vdW-DF2, 29 differences between them of over 0.2 eV (0.87 on average) were 58% off, and 86% had the right sign. So rev-vdW-DF2 missed our pass mark (0.2 eV and 25%, with differences under 50% off and 85% right in sign). RPBE met it. Trends between faces are barely tested. No measured case had a halogen, a precursor or a large ligand, or was on Mo or a silicide.", "In all 26 whole reactions that were checked against tabulated enthalpies (of metal halides, carbonyls and RuO₄), all four methods put the way from the gaseous precursor to the film too far uphill, by a mean 1.6 to 1.9 eV a molecule (47% to 57% of the mean size). Their spread doesn't show this error, and how it's shared among the steps is unknown.", "A random 162 steps were searched again on PET-MAD alone, about three times as hard and from another seed. In rev-vdW-DF2 its top was over 0.1 eV lower (about 14% of a typical barrier) in 24, and that much higher in 11. Only 10 of the lower ones were converged saddles that lead to the products, and those were at most 0.5 eV lower.", "As a test of the program alone, VASP made r²SCAN+rVV10 single points on the same structures for 1099 steps of smaller fragments without spin. Its barriers differed from our DFT code's by a mean 0.004 eV (0.6% of their mean size), and by at most 0.03."], "outcome": "The top is a saddle that was converged on DFT's forces, with a negative curvature along its mode. DFT relaxations from its two sides gave the structures before and after it. Those could stop at 0.05 eV/Å, so either may be a shelf and no true minimum.", "top_above_the_reactants_eV": {"rev-vdW-DF2": 0.48, "r²SCAN+rVV10": 0.6, "optB88-vdW": 0.46, "RPBE": 0.37, "range": "0.23 eV, 48% of their mean size (0.14 eV without RPBE)"}, "top_above_the_free_molecule_eV": {"rev-vdW-DF2": -1.56, "r²SCAN+rVV10": -1.56, "optB88-vdW": -1.67, "RPBE": -0.09, "range": "1.58 eV, 130% of their mean size (0.11 eV without RPBE)", "signs": "agree"}, "reaction_energy_eV": {"rev-vdW-DF2": 0.48, "r²SCAN+rVV10": 0.61, "optB88-vdW": 0.45, "RPBE": 0.26, "range": "0.35 eV, 78% of their mean size (0.16 eV without RPBE)", "signs": "agree"}, "rates": {"about": "By transition-state theory, at kT/h over the highest in free energy of the top and the two sides, with no tunnelling, diffusion or count of equivalent paths. Where two fragments meet, a constant is per site, and is to be multiplied by both coverages. The adsorbate's atoms vibrate harmonically on a rigid slab, with imaginary modes and those under 50 cm⁻¹ raised to that, which understates the entropy of what is loosely bound.", "°C": [200, 300, 400], "forward": {"rev-vdW-DF2_zero_point_change_to_the_top_eV": -0.02, "rev-vdW-DF2_prefactor_over_the_top_at_300_°C_per_s": "7.8e+12", "log10_rate_constant_per_s": {"rev-vdW-DF2": [7.9, 8.8, 9.4], "r²SCAN+rVV10": [6.7, 7.8, 8.6], "optB88-vdW": [8.2, 9.0, 9.6], "RPBE": [9.1, 9.8, 10.3], "range": [2.4, 2.0, 1.7], "range_without_RPBE": [1.5, 1.2, 1.0]}}, "backward": {"rev-vdW-DF2_zero_point_change_to_the_top_eV": -0.01, "rev-vdW-DF2_prefactor_over_the_top_at_300_°C_per_s": "1.2e+12", "log10_rate_constant_per_s": {"rev-vdW-DF2": [12.1, 12.1, 12.1], "r²SCAN+rVV10": [12.2, 12.2, 12.2], "optB88-vdW": [12.0, 12.0, 12.0], "RPBE": [11.0, 11.2, 11.3], "range": [1.2, 1.0, 0.9], "range_without_RPBE": [0.2, 0.2, 0.2]}}, "from_the_gas": {"about": "Of an ideal gas that is trapped at every collision, and then either leaves or takes this step, on 15 sites a nm².", "collisions_per_site_and_s_at_10_Pa": [6100.0, 5500.0, 5100.0], "log10_chance_per_collision": {"rev-vdW-DF2": [0.0, 0.0, 0.0], "r²SCAN+rVV10": [0.0, 0.0, 0.0], "optB88-vdW": [0.0, 0.0, 0.0], "RPBE": [-5.4, -5.5, -5.6], "range": [5.4, 5.5, 5.6], "range_without_RPBE": [0.0, 0.0, 0.0]}}}, "in_rev-vdW-DF2": {"apart": {"Al(CH3CH(CH2)CH3)2Cl*": "Al to 4 Al and 1 Ru; C to 1 Al; Cl to 1 Al", "Al(CH3CH(CH2)CH3)2*": "Al to 4 Al and 1 Ru; C to 1 Al", "Cl*": "Cl to 1 Al"}, "along_the_path": {"before": {"eV_against_the_top_on_the_structures_mesh": -0.47, "parting_Al1–Cl28_Å": 2.38, "bonded": "Al to 4 Al and 1 Ru; C to 1 Al; Cl to 1 Al"}, "top": {"eV_against_the_top_on_the_structures_mesh": 0.0, "parting_Al1–Cl28_Å": 3.8, "bonded": "Al to 4 Al and 1 Ru; C to 1 Al; Cl to 2 Al"}, "after": {"eV_against_the_top_on_the_structures_mesh": -0.04, "parting_Al1–Cl28_Å": 4.51, "bonded": "Al to 4 Al and 1 Ru; C to 1 Al; Cl to 1 Al"}}, "at_the_top": {"bonds_to_the_slab_Å": {"Al1–Ru(s)": [2.48], "Al1–Al(s)": [2.57, 2.82, 2.92, 3.09], "C2–Al(s)": [2.35], "Cl28–Al(s)": [2.36, 2.83]}, "own_bonds_Å": {"Al1–C2": 2.14, "C2–C5": 1.54, "C5–C7": 1.53, "C5–C11": 1.53, "Al1–C15": 2.0, "C15–C18": 1.53, "C18–C20": 1.53, "C18–C24": 1.53}, "bader_charge_e": -0.58, "bader_charges_e": {"Al1": 1.94, "C2": -0.82, "C5": 0.08, "C7": 0.02, "C11": 0.02, "C15": -0.65, "C18": 0.08, "C20": 0.02, "C24": 0.02, "Cl28": -0.86}, "work_function_eV": {"clean": 3.39, "with_it": 3.45}, "d_band_centre_of_the_bonded_atoms_when_clean_eV": -1.23, "largest_move_of_a_slab_atom_Å": 0.55, "wavenumbers_cm-1": "15i 33 45 58 59 63 73 87 90 111 133 167 195 209 213 227 233 247 270 284 299 355 368 374 398 435 516 534 596 646 797 807 879 885 923 935 940 940 969 996 1039 1051 1127 1145 1159 1162 1166 1178 1258 1262 1274 1280 1343 1344 1350 1362 1366 1386 1421 1425 1432 1435 1443 1445 1445 1448 2613 2732 2863 2876 2897 2911 2919 2921 2923 2940 2973 2981 2986 2987 2990 2990 2995 3000", "structure_Å": "Al1 0.00 0.00 1.76; C2 0.13 2.00 2.51; H3 0.70 1.54 3.35; H4 0.87 2.75 2.18; C5 -1.08 2.74 3.09; H6 -1.60 3.25 2.25; C7 -2.11 1.81 3.73; H8 -2.50 1.08 3.00; H9 -1.68 1.25 4.57; H10 -2.97 2.38 4.11; C11 -0.64 3.84 4.07; H12 -1.51 4.42 4.44; H13 -0.13 3.40 4.94; H14 0.05 4.54 3.58; C15 -0.30 -1.17 3.35; H16 -1.40 -1.23 3.48; H17 0.08 -0.69 4.27; C18 0.27 -2.59 3.24; H19 0.15 -2.95 2.17; C20 1.76 -2.62 3.54; H21 2.19 -3.62 3.36; H22 2.32 -1.90 2.91; H23 1.94 -2.35 4.59; C24 -0.50 -3.62 4.08; H25 -0.42 -3.36 5.15; H26 -0.09 -4.63 3.94; H27 -1.56 -3.63 3.80; Cl28 3.62 1.04 2.28; Ru(s) 0.09 -0.29 -0.70; Al(s) 0.11 2.01 0.16; Al(s) 2.39 -0.27 0.10; Al(s) -2.22 -0.32 0.05; Al(s) 0.08 -2.58 0.06; Al(s) 4.26 1.77 0.14"}}, "notes": ["Whatever has over nine atoms other than H is in a wider cell than the rest. Each energy is taken against its own cell's clean slab.", "No barrier was sought between the gas and its adsorbed state."], "run_times": ["a search for a fragment's poses with the learned potential PET-MAD (154 atoms): 1,053 s on 16 vCPUs (AMD EPYC).", "a search for a step's saddles with the learned potential PET-MAD (154 atoms): 1,964 s on 16 vCPUs (Intel Xeon).", "rev-vdW-DF2 search for a saddle and its ends in our DFT code, with the learned potential PET-MAD choosing the steps, 2 runs (154 atoms): 1,460 to 2,017 s each on 16 vCPUs (AMD EPYC, Intel Xeon).", "rev-vdW-DF2 relaxation of a slab in our DFT code (126 atoms): 84 s on 16 vCPUs (AMD EPYC).", "rev-vdW-DF2 single point on a slab in our DFT code, with a search for lower electronic states, 3 runs (126 to 154 atoms): 52 to 650 s each on 16 vCPUs (AMD EPYC, Intel Xeon).", "r²SCAN+rVV10 single point on a slab in our DFT code, with a search for lower electronic states, 2 runs (126 to 154 atoms): 311 to 325 s each on 16 vCPUs (AMD EPYC).", "optB88-vdW single point on a slab in our DFT code, with a search for lower electronic states, 2 runs (126 to 154 atoms): 91 to 130 s each on 16 vCPUs (AMD EPYC, Intel Xeon).", "RPBE single point on a slab in our DFT code, with a search for lower electronic states, 2 runs (126 to 154 atoms): 63 to 74 s each on 16 vCPUs (AMD EPYC).", "searches for saddles and their ends with a learned potential, and not DFT (154 atoms): 26 s on one shared H100.", "rev-vdW-DF2 force constants of an adsorbate by finite differences in our DFT code, 5 runs (154 atoms): 933 to 2,977 s each on 16 vCPUs (AMD EPYC, Intel Xeon)."]}